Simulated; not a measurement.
{"formula": "Sc2MgSiC", "space_group": "P4/mmm", "property": "Bader charges", "method": {"name": "r²SCAN, with Bader's analysis of the density", "program": "our DFT code", "known_error": "In our tests on over 100 crystals, our DFT code's and VASP's mean charges of an element differed by 0.01 e in the median, and by about 0.3 e at most, in perchlorates, where our DFT code's match a calculation with all the electrons."}, "notes": ["A Bader charge is not an oxidation state: in a salt it's usually smaller, and in an alloy it also counts how the atoms share the space.", "Our own script averages the atoms' charges, and gives any maximum of the density on a bond between two like atoms of a non-metal or metalloid to those atoms.", "Electrons between the atoms, as in an electride, count as an atom's unless the density has a maximum there."], "structure": {"cell": {"a": 4.457, "c": 4.223}, "sites": [["Sc", "2e", 0, 0.5, 0.5], ["Mg", "1a", 0, 0, 0], ["Si", "1c", 0.5, 0.5, 0], ["C", "1b", 0, 0, 0.5]], "relaxed_in": "r²SCAN", "starting_structure": "a calculated one from the Alexandria database"}, "values": {"mean_charges_e": {"Sc": 1.62, "Mg": 1.61, "Si": -2.3, "C": -2.54}, "mean_basin_volumes_Å3": {"Sc": 11.2, "Mg": 5.8, "Si": 36.7, "C": 19.1}}, "ground_state": {"method": "r²SCAN", "program": "our DFT code", "energy_above_hull_meV_per_atom": 23, "magnetic_order": "none"}, "run_times": {"this_property": ["Our DFT code, r²SCAN single point with Bader charges (5 atoms, 1,008 k-points): 8 s on 4 vCPUs (AMD EPYC)."]}}